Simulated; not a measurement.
{"formula": "K4MnBr6", "space_group": "R-3c", "property": "band gap and magnetic moments under pressure", "method": {"name": "r²SCAN+U+rVV10 (U = 1.7 eV on Mn), from cells of slightly less and more volume with the shape and atoms relaxed, at 0 K", "program": "dft", "known_error": "In our tests of r²SCAN on nine mostly stiff crystals without moments, the gap's dE/d ln V was on average 1.0 eV from the measured one and its dE/dP 7 meV per GPa, though a soft crystal's error per GPa can be many times that, and those tests say nothing of a magnet's slopes."}, "notes": ["The remaining notes are on the crystal's structure and ground state.", "In our tests on five chlorides and bromides, the gap in r²SCAN with a U was up to 1.5 eV too narrow.", "r²SCAN+U+rVV10 can choose the wrong magnetic order, or give one to a crystal that really has none."], "caution": "The crystal's structure or ground state is in some doubt; see the notes after the results.", "structure": {"cell": {"a": 12.509, "c": 15.452}, "sites": [["K", "6a", 0, 0, 0.25], ["K", "18e", 0.3793, 0, 0.25], ["Mn", "6b", 0, 0, 0], ["Br", "36f", 0.0327, 0.1916, 0.3985]], "relaxed_in": "r²SCAN+U+rVV10 (U = 1.7 eV on Mn)", "starting_structure": "a calculated one from the Materials Project"}, "values": {"gap_slope_with_pressure_meV_per_GPa": 107, "gap_slope_with_log_volume_eV": -1.99, "least_direct_gap_slope_with_log_volume_eV": 1.06, "log_moment_slope_with_log_volume": 0.01, "hydrostatic_bulk_modulus_GPa": 18.6}, "ground_state": {"method": "r²SCAN+U+rVV10", "program": "dft", "energy_above_hull_meV_per_atom": 0, "band_gap_eV": 4.15, "magnetic_order": "antiferromagnetic", "kind_of_order_is_decided_in_this_method": false}, "notes_on_the_results": {"notes": ["With 2% less and more volume (steps of 0.02 in ln V), and the shape and atoms relaxed, in the same magnetic order, the pressure changes by +0.39 and −0.35 GPa, which is a bulk modulus of 18.6 GPa. Each 1% of volume changes a by 0.35% and c by 0.30%.", "The r²SCAN+U+rVV10 gap changes by +40 meV when squeezed and by −40 meV when stretched, so dE/d ln V is −1.99 eV and dE/dP is 106.8 meV per GPa.", "The least direct gap changes by −22 meV when squeezed and by +21 meV when stretched, so its dE/d ln V is 1.06 eV and its dE/dP is −57.0 meV per GPa.", "The integral of the spin density's size, which is 0.46 μB per atom, changes by −0.01% when squeezed and by +0.01% when stretched, so d ln m/d ln V is 0.01.", "The remaining notes are on the crystal's structure and ground state.", "The magnetic order is undecided, since the lowest states are too close to rank with confidence. The spins lie 7.7 Å or more apart and hardly couple, so they would be paramagnetic at all but the lowest temperatures.", "The gap depends on the order: in r²SCAN+U+rVV10 and on the same k-points, another state, with a net moment of 5.0 μB per formula unit, has a gap that is 0.19 eV narrower."]}, "run_times": {"this_property": ["r²SCAN+U+rVV10 relaxation in a fixed cell, 5 runs (22 atoms, 54 k-points, spin-polarised): from 19 s (1 step) to 48 s (2 steps) on 16 vCPUs (AMD EPYC), summing to 2.8 min.", "r²SCAN+U+rVV10 single point with band energies, 3 runs (22 atoms, 54 k-points, bands at 8 k-points, spin-polarised): 15 to 22 s each on 16 vCPUs (AMD EPYC), summing to 57 s.", "Together these used 59 vCPU-minutes."]}}